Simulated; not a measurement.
{"what": "The least recoil energy that knocks SiH off a surface, as in sputtering and in the ion step of plasma atomic layer etching", "surface": "Si(100)-(2×1), with one H on each dimer atom", "kick": "It's given to the group SiH, led by its Si, 50° from the outward normal, towards one azimuth that was drawn at random from those with no atom straight ahead.", "series": "Other records change the material, its ending, the modifier, its coverage, the kicked atoms or the angle.", "method": "Born–Oppenheimer molecular dynamics in plane-wave PAW DFT, with r²SCAN in VASP, a cutoff of 400 eV and no dipole correction. It has a shifted 2×2 mesh, Gaussian smearing of 0.08 eV, whose free energy it follows, and the PAW files H and Si.", "search": "The kicked atoms are given one common velocity, and the rest start still, at 0 K. Velocity Verlet moves them on VASP's forces, with no thermostat and a time step that keeps each move under about 0.1 Å. As bonds stretch, the electrons are solved again from spin-polarised starts, and a lower state is taken. A trial near the threshold then goes back to about where that state became the lower. The energy that it still gains is added to the outward motion of the kicked atoms and their ligands. A trial ends once the leading atom has turned back, or has come clear, with whatever it carries, by 2.5 Å more than the covalent radii's sum and at least 4 Å, or by 0.8 Å less once it's over the whole slab and pulled by under 0.2 eV/Å. One that does neither in 1.6 ps or 700 steps, or that nears the slab's next image, counts as not leaving. One that is clear counts as leaving if it has energy to spare. That is its kinetic energy along the normal, less the binding that remains and the numerical drift of the total energy, of which a hot molecule, or one with atoms that weren't kicked, is charged only its rise's share. The binding comes from the slab and the fragment calculated apart, each neutral and as it stands. Kicks are tried until one that takes it off and one that doesn't lie within 6%. That assumes that a stronger kick never does less, which can fail where the atom runs into others or can take them with it. Where that seemed likely, a weaker kick was tried too.", "limits": "This is one site and one direction, and counts only the first flight. What leaves is taken to be neutral, and the electrons stay in their lowest state that was found. Their total spin is free to change, which a real flight may be too quick for, and would then cost more. There are no vibrations, which would spread the threshold, and no spin–orbit coupling, which would lower it for a heavy open-shell atom. It isn't the ion energy at which sputtering begins, since an ion passes on only part of its energy, and that has to be turned outwards.", "check_against_measurements": "Three thresholds in r²SCAN were checked against electron-beam damage. A threshold's largest part is the energy to free an atom, which was checked by 24 elements' cohesive energies, without zero-point or spin–orbit terms. In r²SCAN those are a mean of 0.36 eV (6%) off, and the differences between elements 0.51 eV (25%), of which 94% have the right sign. The three thresholds meet the marks that were set beforehand, but those differences miss theirs, of 20%, so a comparison between elemental solids is rough. Si's own cohesive energy is 4.67 eV, 0.2% over its sublimation enthalpy at 298 K (CODATA, 1989). Its bonds to other elements weren't checked.", "slab": "H₂₄Si₅₆, over 118 Å². The slab was cut from the bulk crystal, with 7 atomic layers and an H-capped back. The lowest 2 layers and their H are held. This is the flat monohydride, whereas a wafer that was last cleaned in HF is rougher and richer in H. Its lattice is r²SCAN+rVV10's, from our DFT code. Its free atoms were relaxed in r²SCAN in VASP, to a largest force of 0.03 eV/Å.", "threshold_in_r²SCAN": {"eV": 9.88, "between_eV": [9.611, 10.14], "found": "as the middle of those two kicks, to within 2.7%", "the_Si_leaves_just_above_it_as": "SiH₂"}, "the_kicked_atoms": {"about": "In r²SCAN, before the kick. Bonds are judged by distance, up to 1.25 times the covalent radii's sum, but none is counted between a compound's cations, and only one for an H on a non-metal. Bader's charges scatter by about 0.1 e between like atoms, and divide a bond between the host's own atoms unreliably.", "kicked_mass_Da": 29.1, "depth_of_the_Si_under_the_highest_atom_Å": 1.39, "bonds_to_the_rest_Å": {"Si–Si": [2.36, 2.36, 2.41]}, "bonds_within_the_group_Å": {"Si–H": [1.49]}, "in_the_way": "Going straight, a kicked Si would pass 1.49 Å from H 79. They're 4.12 Å apart at rest, and their covalent radii sum to 1.42. That atom is carried off too.", "Bader_charges_e": {"the_kicked_Si": 0.6, "the_whole_group": -0.01, "mean_of_the_atoms_that_hold_it": {"Si": 0.22}}, "the_slab's_gap_on_these_k_points_eV": 1.72}, "frozen_removal_energy": {"about": "The energy to take the kicked atoms far away with every atom frozen, theirs and the slab's, as single points on the r²SCAN structure. The slab and the free atoms are each neutral, and each the lowest that a few starting spins led to. The other methods start from r²SCAN's electronic states, and only rVV10 has long-range dispersion. Nothing relaxes, so it's more than a desorption energy.", "eV": {"r²SCAN": 7.1, "r²SCAN+rVV10": 7.25, "PBEsol": 7.16, "RPBE": 6.42, "HSE06": 7.18}, "the_methods": "agree that it costs energy", "spread_eV": 0.83, "spread_%_of_r²SCAN's": 11.7, "moments_in_r²SCAN_μB": {"free SiH": 1, "the slab that is left": 1.0}}, "trials_in_r²SCAN": [{"kick_eV": 8.169, "outcome": "the Si turned back", "after_fs": 159, "steps_calculated": 116, "highest_rise_of_the_group's_centre_Å": 2.09, "gained_by_changes_of_spin_state_eV": 0.02, "drift_of_the_total_energy_%_of_the_kick": 0.0}, {"kick_eV": 9.11, "outcome": "the Si turned back", "after_fs": 265, "steps_calculated": 206, "highest_rise_of_the_group's_centre_Å": 3.16, "gained_by_changes_of_spin_state_eV": 0.02, "drift_of_the_total_energy_%_of_the_kick": 0.0}, {"kick_eV": 9.611, "outcome": "the Si turned back", "after_fs": 236, "steps_calculated": 178, "highest_rise_of_the_group's_centre_Å": 3.38, "gained_by_changes_of_spin_state_eV": 0.02, "drift_of_the_total_energy_%_of_the_kick": 0.1}, {"kick_eV": 10.14, "outcome": "SiH₂ leaves", "after_fs": 276, "steps_calculated": 231, "highest_rise_of_the_group's_centre_Å": 4.12, "kinetic_energy_along_the_normal_eV": 0.06, "binding_that_remains_eV": 0.03, "spare_eV": 0.03, "gained_by_changes_of_spin_state_eV": 0.02, "drift_of_the_total_energy_%_of_the_kick": 0.2}, {"kick_eV": 10.7, "outcome": "SiH leaves", "after_fs": 212, "steps_calculated": 162, "highest_rise_of_the_group's_centre_Å": 4.54, "kinetic_energy_along_the_normal_eV": 0.12, "binding_that_remains_eV": 0.06, "spare_eV": 0.05, "gained_by_changes_of_spin_state_eV": 0.02, "drift_of_the_total_energy_%_of_the_kick": 0.2}, {"kick_eV": 11.31, "outcome": "SiH leaves", "after_fs": 161, "steps_calculated": 123, "highest_rise_of_the_group's_centre_Å": 4.5, "kinetic_energy_along_the_normal_eV": 0.55, "binding_that_remains_eV": 0.01, "spare_eV": 0.53, "gained_by_changes_of_spin_state_eV": 0.02, "drift_of_the_total_energy_%_of_the_kick": 0.2}, {"kick_eV": 14.12, "outcome": "SiH₂ leaves", "after_fs": 99, "steps_calculated": 119, "highest_rise_of_the_group's_centre_Å": 3.83, "kinetic_energy_along_the_normal_eV": 1.09, "binding_that_remains_eV": 0.17, "spare_eV": 0.92, "gained_by_changes_of_spin_state_eV": 0.03, "drift_of_the_total_energy_%_of_the_kick": 0.0}, {"kick_eV": 15.93, "outcome": "SiH₂ leaves", "after_fs": 90, "steps_calculated": 116, "highest_rise_of_the_group's_centre_Å": 3.96, "kinetic_energy_along_the_normal_eV": 1.53, "binding_that_remains_eV": 0.12, "spare_eV": 1.42, "gained_by_changes_of_spin_state_eV": 0.03, "drift_of_the_total_energy_%_of_the_kick": -0.1}], "the_slowest_flight_that_left": {"about": "In r²SCAN, after the kick of 10.14 eV. The rise, the kinetic energy and the pull are along the normal, for the centre of mass of the kicked atoms with any ligands that hung on them, less any that have broken away. Their moment is that within the PAW spheres, which hold only part of it.", "columns": ["fs", "rise_Å", "kinetic_energy_eV", "the_cell's_potential_energy_eV", "pull_back_eV_per_Å", "moment_μB"], "rows": [[10.08, 0.52, 3.59, 1.88, 1.85, 0.0], [21.02, 1.01, 2.41, 4.26, 2.76, 0.0], [36.19, 1.52, 1.21, 5.44, 1.92, 0.03], [56.91, 2.02, 0.7, 6.4, 0.34, 0.12], [80.11, 2.52, 0.73, 6.87, 0.62, 0.17], [105.1, 3.01, 0.44, 7.17, 0.89, 0.22], [155.13, 3.5, 0.06, 7.66, -0.99, 0.03], [259.48, 4.0, 0.07, 7.84, -0.3, 0.0]], "hardest_pull_eV_per_Å": 2.76, "at_a_rise_of_Å": 0.95, "as_SiH₂_comes_clear": {"angle_from_the_normal_deg": 78, "kinetic_energy_of_its_sideways_motion_eV": 1.24, "kinetic_energy_of_its_rotation_and_vibration_eV": 0.37, "kinetic_energy_of_the_slab_eV": 0.72, "largest_move_of_an_atom_of_the_slab_Å": 1.89}}, "tests_of_the_method": {"The frozen removal energy in r²SCAN on a Γ-centred 3×3 mesh": {"eV": 7.09, "difference_eV": 0.0, "difference_%": 0.0}}, "structure": {"about": "In Å, with atoms counted from 0.", "cell": [[10.872, 0.0, 0.0], [0.0, 10.872, 0.0], [0.0, 0.0, 24.3]], "symbols": ["Si", "Si", "Si", "Si", "Si", "Si", "Si", "Si", "Si", "Si", "Si", "Si", "Si", "Si", "Si", "Si", "Si", "Si", "Si", "Si", "Si", "Si", "Si", "Si", "Si", "Si", "Si", "Si", "Si", "Si", "Si", "Si", "Si", "Si", "Si", "Si", "Si", "Si", "Si", "Si", "Si", "Si", "Si", "Si", "Si", "Si", "Si", "Si", "Si", "Si", "Si", "Si", "Si", "Si", "Si", "Si", "H", "H", "H", "H", "H", "H", "H", "H", "H", "H", "H", "H", "H", "H", "H", "H", "H", "H", "H", "H", "H", "H", "H", "H"], "positions": [[5.436, 5.436, 2.928], [8.154, 8.154, 2.928], [5.436, 0.0, 2.928], [8.154, 2.718, 2.928], [0.0, 5.436, 2.928], [2.718, 8.154, 2.928], [0.0, 0.0, 2.928], [2.718, 2.718, 2.928], [9.513, 6.795, 4.287], [1.359, 9.513, 4.287], [9.513, 1.359, 4.287], [1.359, 4.077, 4.287], [4.077, 6.795, 4.287], [6.795, 9.513, 4.287], [4.077, 1.359, 4.287], [6.795, 4.077, 4.287], [8.177, 5.412, 5.644], [0.023, 8.13, 5.644], [8.13, 0.023, 5.644], [10.848, 2.741, 5.644], [2.695, 5.459, 5.644], [5.412, 8.177, 5.644], [2.741, 10.848, 5.644], [5.459, 2.695, 5.644], [1.359, 6.795, 7.085], [4.077, 9.512, 7.085], [1.359, 1.359, 6.918], [4.077, 4.077, 6.918], [6.794, 6.795, 6.917], [9.513, 9.513, 6.917], [6.795, 1.359, 7.085], [9.512, 4.077, 7.085], [0.0, 5.436, 8.486], [2.718, 8.153, 8.486], [0.0, 0.0, 8.233], [2.718, 2.718, 8.233], [5.436, 5.436, 8.233], [8.154, 8.153, 8.233], [5.436, 0.0, 8.486], [8.154, 2.718, 8.487], [4.154, 6.718, 9.726], [6.872, 9.435, 9.726], [4.0, 1.436, 9.726], [6.717, 4.154, 9.726], [9.436, 6.872, 9.726], [1.282, 9.59, 9.727], [9.59, 1.281, 9.726], [1.436, 4.0, 9.726], [3.226, 4.928, 10.945], [5.944, 7.646, 10.946], [2.21, 0.508, 10.945], [4.928, 3.225, 10.945], [7.647, 5.943, 10.945], [10.364, 8.661, 10.945], [8.661, 10.364, 10.945], [0.507, 2.21, 10.945], [4.63, 4.63, 2.006], [6.242, 6.242, 2.006], [7.348, 7.348, 2.006], [8.959, 8.959, 2.006], [4.632, 10.068, 2.0], [6.239, 0.804, 2.0], [7.35, 1.914, 2.0], [8.957, 3.522, 2.0], [0.804, 6.239, 2.0], [10.068, 4.632, 2.0], [3.522, 8.957, 2.0], [1.914, 7.35, 2.0], [0.806, 0.806, 2.006], [10.066, 10.066, 2.006], [1.912, 1.912, 2.006], [3.524, 3.524, 2.006], [2.847, 5.306, 12.339], [5.566, 8.025, 12.34], [2.589, 0.13, 12.339], [5.306, 2.847, 12.339], [8.025, 5.564, 12.339], [10.742, 8.283, 12.339], [8.282, 10.743, 12.339], [0.129, 2.588, 12.339]], "held_atoms": [0, 1, 2, 3, 4, 5, 6, 7, 8, 9, 10, 11, 12, 13, 14, 15, 56, 57, 58, 59, 60, 61, 62, 63, 64, 65, 66, 67, 68, 69, 70, 71], "kicked_atoms": [48, 72], "direction_of_the_kick": [-0.664, -0.382, 0.643], "moves_of_over_0.2_Å_by_the_end_of_the_trial_at_10.14_eV": {"Si 27": [-0.04, -0.08, -0.25], "Si 36": [-0.27, -0.15, -0.07], "Si 40": [-0.47, -0.37, -0.04], "Si 42": [0.02, -0.14, -0.16], "Si 47": [0.36, 0.48, -0.15], "Si 48": [-7.25, -5.85, 4.14], "Si 49": [-0.27, -0.24, -0.11], "Si 51": [0.61, -0.79, -0.02], "Si 55": [0.32, 0.17, -0.43], "H 72": [-7.6, -5.24, 3.59], "H 73": [-0.22, -0.22, -0.1], "H 74": [0.08, 0.19, -0.01], "H 75": [1.18, -1.3, -0.68], "H 76": [-0.2, -0.08, -0.08], "H 77": [-0.21, 0.07, 0.05], "H 79": [-5.42, -4.44, 2.87]}}, "run_times": ["r²SCAN relaxation in VASP (80 atoms): 131 s on 32 vCPUs (Intel Xeon).", "single point in VASP (r²SCAN), 9 runs (77 to 80 atoms): 100 to 558 s each on 32 vCPUs (AMD EPYC, Intel Xeon).", "single points of a free atom or molecule in VASP, in several spin states (r²SCAN), 6 runs (2 to 3 atoms): 28 to 50 s each on 16 vCPUs (AMD EPYC, Intel Xeon).", "a leg of a r²SCAN trajectory in VASP, 20 runs (80 atoms): 203 to 5,056 s each on 32 vCPUs (AMD EPYC, Intel Xeon).", "single points in VASP (r²SCAN, r²SCAN+rVV10, PBEsol, RPBE), 2 runs (78 to 80 atoms): 152 to 412 s each on 32 vCPUs (AMD EPYC).", "single points of a free atom or molecule in VASP, in several spin states (r²SCAN, r²SCAN+rVV10, PBEsol, RPBE) (2 atoms): 69 s on 16 vCPUs (AMD EPYC).", "r²SCAN single point in VASP, with Bader's charges by critic2 (80 atoms): 73 s on 32 vCPUs (AMD EPYC).", "single points in VASP (r²SCAN, HSE06), 2 runs (78 to 80 atoms): 573 to 1,438 s each on 32 vCPUs (AMD EPYC).", "single points of a free atom or molecule in VASP, in several spin states (r²SCAN, HSE06) (2 atoms): 54 s on 16 vCPUs (AMD EPYC)."]}